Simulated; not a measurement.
{"formula": "CaGaF5", "space_group": "C2/c", "property": "refractive index and optical absorption", "method": {"name": "r²SCAN by independent particles, moved to HSE06's gap, without excitons, local fields, phonons or spin–orbit coupling", "program": "dft", "known_error": "In our tests on 54 crystals with direct gaps over 1.2 eV, it missed the refractive index measured below the gap by 3% on average, while Abbe numbers were about a quarter too high, and absorption near the edge was often only half the measured."}, "notes": ["The onsets rest on HSE06's gap, which is too narrow in such halides, and leave out excitons, which lower a real edge and so take back part of that error. In our tests on five, that gap lay from 1.5 eV under the measured edge of absorption to 0.3 above it.", "The remaining notes are on the crystal's structure and ground state.", "The gap of a halide in r²SCAN is typically 25 to 35% too narrow, by our tests."], "caution": "The crystal's structure or ground state is in some doubt; see the notes after the results.", "structure": {"cell": {"a": 8.915, "b": 6.408, "c": 7.56, "beta": 115.21}, "sites": [["Ca", "4e", 0, 0.4552, 0.25], ["Ga", "4a", 0, 0, 0], ["F", "4e", 0, 0.0739, 0.25], ["F", "8f", 0.0126, 0.2924, 0.9714], ["F", "8f", 0.2271, 0.0206, 0.6173]], "relaxed_in": "r²SCAN", "starting_structure": "a calculated one from the Open Quantum Materials Database"}, "values": {"refractive_index_at_long_wavelengths": 1.41, "electronic_permittivity": 1.99, "refractive_index_at_589_nm": 1.42, "birefringence_at_long_wavelengths": 0.007, "birefringence_at_589_nm": 0.007, "abbe_number": 100, "onset_of_direct_absorption_at_1_per_μm_eV": 8.84, "onset_above_band_gap_eV": 0.38, "onset_of_direct_absorption_at_10_per_μm_eV": 9.52, "direct_absorption_at_589_nm_per_μm": 0, "efficiency_of_an_ideal_solar_cell_0.5_μm_thick_by_direct_absorption_percent": 0.0}, "ground_state": {"method": "r²SCAN", "program": "dft", "energy_above_hull_meV_per_atom": 0, "magnetic_order": "none"}, "notes_on_the_results": {"notes": ["Every transition is moved up by 1.48 eV, which makes the least direct gap 8.46 eV, as in HSE06. That is also its band gap.", "The transition across r²SCAN's least direct gap, at Γ, is forbidden or nearly so: its Kane energy 2|p|²/m is under 0.01 eV. The first transition at that point whose mean Kane energy is 1 eV or more lies 0.32 eV higher.", "Direct absorption that is under 1 per μm, but can still matter in a thick piece, begins at the least direct gap of 8.46 eV.", "Some polarisation reaches 1 per μm at 8.79 eV, and at 9.13 eV all of them do, a spread of 0.34 eV. The first polarisation lies along b and the last perpendicular to the bc plane, 90° apart.", "Up to 15 eV, the mean ε₂, smoothed by 0.1 eV, has peaks of 2.1 at 13.2 eV and 1.8 at 14.2 eV.", "The remaining notes are on the crystal's structure and ground state.", "The crystal's relaxation moved far from the starting structure."]}, "run_times": {"this_property": ["HSE06 single point with band energies (14 atoms, 32 k-points, bands at 2 k-points): 13 s on 16 vCPUs (AMD EPYC).", "r²SCAN single point with independent-particle optics (14 atoms, 100 k-points, 117 bands, k·p interpolation between the k-points): 62 s on 4 vCPUs (AMD EPYC).", "r²SCAN single point with independent-particle optics (14 atoms, 100 k-points, 1 k-point for the optics, 42 empty bands): 19 s on 4 vCPUs (AMD EPYC).", "Together these used 8.9 vCPU-minutes."]}}